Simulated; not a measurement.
{"formula": "Sr5PbTe6", "space_group": "C2/m", "property": "effective masses", "method": {"name": "r²SCAN+rVV10 without spin–orbit coupling or phonons, as the bare bands' conductivity masses, averaged over each edge's carriers at 300 K", "program": "The DFT code and BoltzTraP2 26.3.1", "known_error": "Without spin–orbit coupling, masses in compounds of Tl, Pb, Bi, Po or At can be far off, and in our tests on two lead chalcogenides were about four times the measured ones or more."}, "notes": ["A carrier's mass is the harmonic mean over directions.", "The distance to the next band is the least at one k-point, among the states within 0.1 eV of the edge.", "Spin–orbit coupling on its heavy atoms can change the masses markedly.", "Coordinates of k are in the reciprocal axes of the conventional cell.", "The remaining notes are on the crystal's structure and ground state.", "The gap in r²SCAN+rVV10 is typically 20 to 30% too narrow, by our tests.", "With spin–orbit coupling a gap in r²SCAN+rVV10 is usually too narrow, so it needn't be nearer the real one than the gap without."], "values": {"electron_mass_mₑ": 0.38, "electron_masses_by_direction_mₑ": {"at 8° from [10−1]": 0.39, "across that direction": 0.38}, "electron_density_of_states_mass_mₑ": 0.94, "effective_density_of_conduction_states_at_300_K_per_cm3": 2.3e+19, "conduction_bottom_at": "zone-boundary point k = (0, 1, 0)", "distance_to_the_next_conduction_band_eV": 0.4, "hole_mass_mₑ": 1.1, "hole_masses_by_direction_mₑ": {"at 18° from the normal to the ab plane": 1.0, "along b": 1.1, "at 18° from a": 1.1}, "hole_density_of_states_mass_mₑ": 1.7, "effective_density_of_valence_states_at_300_K_per_cm3": 5.7e+19, "valence_top_at": "Γ", "distance_to_the_next_valence_band_eV": 0.0}, "structure": {"cell": {"a": 8.137, "b": 14.092, "c": 8.136, "beta": 109.47}, "sites": [["Sr", "2a", 0, 0, 0], ["Sr", "4g", 0, 0.3337, 0], ["Sr", "4h", 0, 0.1668, 0.5], ["Pb", "2d", 0, 0.5, 0.5], ["Te", "4i", 0.2521, 0, 0.7481], ["Te", "8j", 0.2481, 0.3347, 0.7484]], "relaxed_in": "r²SCAN+rVV10", "starting_structure": "a calculated one from the Alexandria database"}, "ground_state": {"method": "r²SCAN+rVV10", "program": "dft", "energy_above_hull_meV_per_atom": 10, "magnetic_order": "none"}, "run_times": {"this_property": ["r²SCAN+rVV10 single point with band energies, 6 runs (12 atoms, 3×3×3 k-mesh): from 10 s (bands at 39 k-points) to 61 s (bands at 320 k-points) on 16 vCPUs, summing to 2.5 min.", "BoltzTraP2, band interpolation and Boltzmann transport (12 atoms, 5 bands, 796 irreducible k-points): 23 s on 4 vCPUs (Intel Xeon).", "Together these used 42 vCPU-minutes."]}}